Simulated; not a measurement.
{"material": "perovskite SrTiO₃ with 4 Ca for Sr in 8 formula units, with its cations in a quasi-random order, as a (001) film at −2% biaxial strain", "wanted": "its permittivity, soft modes and gap, as a capacitor's dielectric", "series": ["perovskite SrTiO₃ with 4 M for Sr in 8 formula units, with its cations in a quasi-random order, as a (001) film at −2% biaxial strain: M changes", "perovskite SrTiO₃ with 4 Ca for Sr in 8 formula units, with its cations in a quasi-random order, as a (001) film under biaxial strain: the strain changes", "perovskite SrTiO₃ with 4 Ca for Sr in 8 formula units, with its cations in a quasi-random order, as a (hkl) film at −2% biaxial strain: the film's plane changes"], "method": "Plane-wave PAW DFT in VASP 6.6.1 (a patched build, r10), at 0 K and without spin, in a neutral periodic cell, Sr₄Ca₄Ti₈O₂₄. It has a cutoff of 600 eV, mostly the GW potentials, a correction for Pulay stress, and 8 k-points, moved a quarter of a step off Γ. Its cations' order is the one in that cell whose pair correlations are nearest to a random alloy's. The learned potential PET-MAD searched for distortions from 33 shaken starts, and PBEsol relaxed its lowest 3 minima and went on from the lowest. As the cell repeats, its added Ca atoms form an endless network of sites under 4 Å apart. Each functional relaxed the atoms and the lattice itself, and went on downhill wherever a vibration at Γ was unstable, alone or with a strain, whose stiffness was taken from the learned potential. So only distortions with this cell's period were tried. The film is a bulk cell with no surfaces, which can stretch and shear out of its plane. Its strain is counted from the stress-free cell's lattice in the same functional, made cubic at its own volume, and is positive in tension. Force constants are by central differences: along all 117 directions in PBEsol, and along the soft and polar ones (17 in r²SCAN+rVV10 and 20 in the LDA) in the others, with PBEsol's between the rest. Optical permittivities and Born charges are by perturbation theory, which VASP doesn't have for meta-GGAs. So each permittivity that is labelled r²SCAN+rVV10 has that functional's structure and forces, but PBEsol's optical part and Born charges on that structure. For fields of 1 MV/cm, the atoms are relaxed at fixed strain under the field's forces on their zero-field Born charges, with the symmetry that the field leaves. Gaps are on a finer mesh through Γ. A hybrid's is for the r²SCAN+rVV10 structure, as PBEsol's gap there plus the hybrid's change from it on a coarse mesh. The dielectric-dependent hybrid is PBE0 with its share of exact exchange set to 1 over PBEsol's mean optical permittivity there.", "definitions": "Permittivities are relative and at fixed strain, for one domain with classical ions at 0 K, and have no part from moving walls, hopping defects or carriers. a, b and c are the conventional axes of the ideal perovskite structure, as this cell deforms them. Where it shears them, values along a, b and c are along the three perpendicular directions that lie nearest to them. A mean is a third of the trace. A numerical range is for every force constant being 0.1 eV/Å² stiffer or softer, and a permittivity is given as over a value where a direction that carries a dipole is too flat to resolve. The permittivity between two fields is the change in electric displacement over the change in field, each applied to the relaxed cell. An axis's soft mode is the lowest transverse vibration that gives at least a tenth of the ions' permittivity along it, or else the one that gives most. Where several give about a tenth, a slight change in the forces can change which that is. Even with no strain, a film's plane can split equal vibrations, and so their share. A negative frequency is an imaginary one. A polar distortion is one that allows a polarisation which the ions on their ideal sites wouldn't, and may be only a dopant's off-centring. Shifts are from the nearest ideal sites, less the anions' mean shift. Their polarisation has no part from the electrons, and includes that of the atoms that move around a dopant or vacancy, which isn't ferroelectricity. Space groups hold within 0.012 Å, and coordinations are Hoppe's effective ones. A cell's framework is the bonds of the cations on Ti's sites, up to 1.3 times each one's mean length. The cell counts as its phase while it keeps most of the ideal framework's bonds, gains few others, and keeps roughly its shape, so it may be tilted, distorted, or rebuilt around a dopant.", "known_errors": ["Against measurements, where the first method is judged by marks that were set beforehand. In these checks alone, a cell with any polar distortion counts as having a 1/ε of 0, since none of the measured crystals is ferroelectric.", "1/ε of titanates and KTaO₃ at room temperature, in r²SCAN+rVV10, PBEsol and the LDA: 5 values are off by a mean 46%, 61% and 32%, or with signs −43%, −61% and −12% (mark 20%). That misses. Scored again afterwards, with each polar cell's own permittivity: 5 values are off by a mean 36%, 42% and 32%, or with signs −33%, −41% and −12%.", "1/ε of rutile, titanates and BaZrO₃ under 50 K, in r²SCAN+rVV10, PBEsol and the LDA: 6 values are off by a mean 32%, 49% and 31%, or with signs −27%, −49% and −2.7% (mark 20%). That misses.", "1/ε between undoped oxides or their axes, in r²SCAN+rVV10, PBEsol and the LDA: 20 changes are off by 23%, 24% and 26% of their mean size (mark 50%); the sign is right in 20, 20 and 20 of 20 (mark 80%). That passes. Scored again afterwards, with each polar cell's own permittivity: 20 changes are off by 24%, 26% and 26% of their mean size; the sign is right in 20, 19 and 20 of 20.", "1/ε with doping or alloying, in rutile, perovskites and MgO, where Al in rutile has only a sign, in r²SCAN+rVV10, PBEsol and the LDA: 7 changes are off by 132%, 122% and 136% of their mean size (mark 50%); the sign is right in 8, 5 and 7 of 10 (mark 80%). That misses. Scored again afterwards, with each polar cell's own permittivity: 7 changes are off by 62%, 72% and 63% of their mean size; the sign is right in 8, 6 and 7 of 10.", "Whether a crystal, alloy or strained film is ferroelectric when cold, in r²SCAN+rVV10, PBEsol and the LDA: it's right in 17, 15 and 17 of 19 (mark 80%). That passes.", "Anatase's soft mode under strain, with no measurement on strained rutile, in r²SCAN+rVV10, PBEsol and the LDA: 3 changes are off by 113%, 121% and 62% of their mean size (mark 50%); the sign is right in 3, 3 and 3 of 3 (mark 100%). That misses.", "SrTiO₃'s permittivity between ±1 MV/cm at room temperature, from a fit that is probably extrapolated, and which of two directions in rutile a field lowers more, in r²SCAN+rVV10, PBEsol and the LDA: 1 value is off by 39%, 54% and 17%, or with signs 39%, 54% and 17% (mark 30%); the sign is right in 1, 1 and 1 of 1 (mark 100%). That misses.", "Undoped oxides' soft modes at room temperature, in r²SCAN+rVV10, PBEsol and the LDA: 11 values are off by a mean 17%, 27% and 15%, or with signs −14%, −27% and −9% (mark 15%). That misses.", "Lattice constants from rutile to RuO₂, IrO₂ and SnO₂, in r²SCAN+rVV10, PBEsol and the LDA: 6 changes are off by 10%, 17% and 16% of their mean size (mark 20%); the sign is right in 6, 6 and 6 of 6 (mark 100%). That passes.", "Undoped oxides' lattice constants at room temperature, in r²SCAN+rVV10, PBEsol and the LDA: 12 values are off by a mean 0.2%, 0.3% and 1.2%, or with signs −0.2%, −0.3% and −1.2% (mark 0.5%). That passes.", "Undoped oxides' optical permittivity, which for the first method is PBEsol's on its structure, in r²SCAN+rVV10, PBEsol and the LDA: 7 values are off by a mean 15%, 16% and 15%, or with signs 15%, 16% and 15% (mark 10%). That misses.", "Undoped oxides' gaps, mostly optical ones, in HSE06, the dielectric-dependent hybrid, r²SCAN+rVV10, PBEsol and the LDA: 18 values are off by a mean 8%, 6%, 29%, 42% and 40%, or with signs −2.6%, 3.0%, −29%, −42% and −40% (mark 10%); 11 changes are off by 38%, 20%, 38%, 48% and 43% of their mean size (mark 50%); the sign is right in 10, 11, 10, 9 and 10 of 11 (mark 80%). That passes.", "Undoped SrTiO₃ is slightly ferroelectric here in r²SCAN+rVV10 and PBEsol, but not in the LDA, so a change that undoes this can raise its permittivity. The real crystal isn't polar even when cold, because of its ions' quantum motion, which is left out here.", "A ferroelectric cell's permittivity is that of one frozen domain. So a dopant or strain that makes it more polar can lower it here, and yet raise it at room temperature, by bringing the Curie point nearer. No such permittivity has a check against measurements.", "A finer k-mesh moved a soft mode's force constant by up to 0.1 eV/Å² in rutile, anatase and SrTiO₃, which is about 3% of a permittivity of 100, and 30% of one of 1,000. Equivalent axes can differ by as much. Four cases were repeated whole on finer meshes, which moved their gaps by under 1%.", "In the first 63 repeats in Quantum ESPRESSO, with other potentials, PBEsol's 1/ε differed by a median 3%. Soft crystals differed more: KTaO₃'s permittivity was about 330 here and 2,500 there, and BaO's 109 and 75.", "A doped cell is one arrangement, and not an average over them. So the arrangement, and the cell's shape, can decide the sign of a change, and of a trend with the share.", "The learned potential slightly favours polar forms. Of the first 135 cells that were searched again from another seed, two ended lower, by 1 and 4 meV per formula unit. "], "doubts": ["Some of these results are doubtful; see the notes after them."], "static_permittivity_along_a_b_c": {"r²SCAN+rVV10": [64.8, 64.8], "PBEsol": [79.1, 79.1], "LDA": [65.6, 65.6]}, "optical_permittivity_along_a_b_c": {"PBEsol on the r²SCAN+rVV10 structure": [5.88, 5.88, 5.17], "PBEsol": [5.85, 5.85, 5.13], "LDA": [5.98, 5.98, 5.31]}, "normal to the film": {"static_permittivity's_numerical_range": {"r²SCAN+rVV10": [30.2, 80.8], "PBEsol": [28.7, 81.5], "LDA": [33.1, 49.5]}, "permittivity_between_fields_of_±1_MV_per_cm": {"PBEsol": 34.0, "LDA": 38.1}, "polarisation_gained_in_each_field_uC_per_cm2": {"r²SCAN+rVV10": [2.99, 3.31], "PBEsol": [2.89, 2.96], "LDA": [3.12, 3.45]}, "energy_stored_in_each_field_J_per_cm3": {"r²SCAN+rVV10": [1.5, 1.69], "PBEsol": [1.43, 1.49], "LDA": [1.53, 1.76]}}, "soft_mode_along_a_b_c_per_cm": {"r²SCAN+rVV10": [87, 87, 43], "PBEsol": [67, 67, 41], "LDA": [80, 80, 57]}, "its_share_of_the_ions'_permittivity": {"r²SCAN+rVV10": [0.26, 0.26, 0.45], "PBEsol": [0.37, 0.37, 0.4], "LDA": [0.27, 0.27, 0.46]}, "the_cell's_lowest_and_highest_optical_vibration_per_cm": {"PBEsol": [41, 829]}, "gap_eV": {"r²SCAN+rVV10": 2.54, "PBEsol": 2.11, "LDA": 2.19, "HSE06": 3.7, "dielectric-dependent hybrid": 3.77}, "dielectric-dependent_hybrid's_share_of_exact_exchange": 0.177, "space_group": {"r²SCAN+rVV10": "P4_2mc, with a polar distortion", "PBEsol": "P4_2mc, with a polar distortion", "LDA": "P4_2mc, with a polar distortion"}, "a_b_c_A": {"r²SCAN+rVV10": [3.79, 3.79, 4.01], "PBEsol": [3.786, 3.786, 4.014], "LDA": [3.746, 3.746, 3.951]}, "angles_deg": {"r²SCAN+rVV10": [90.0, 90.0, 90.0], "PBEsol": [90.0, 90.0, 90.0], "LDA": [90.0, 90.0, 90.0]}, "volume_per_formula_unit_A3": {"r²SCAN+rVV10": 57.61, "PBEsol": 57.52, "LDA": 55.45}, "mean_polar_shift_of_Ti_along_a_b_c_A": {"r²SCAN+rVV10": [0.0, 0.0, 0.219], "PBEsol": [0.0, 0.0, 0.23], "LDA": [0.0, 0.0, 0.199]}, "mean_angle_at_the_anions_that_join_octahedra_deg": {"r²SCAN+rVV10": 160.8, "PBEsol": 160.2, "LDA": 159.6}, "as_a_film": {"normal_along_a_b_c": [0.0, 0.0, 1.0], "mean_stress_in_the_plane_GPa": {"r²SCAN+rVV10": -3.8, "PBEsol": -3.2, "LDA": -4.5}, "energy_over_the_stress-free_cell_meV_per_formula_unit": {"r²SCAN+rVV10": 45.1, "PBEsol": 39.3, "LDA": 53.6}}, "what_explains_them_in_r²SCAN+rVV10": {"by_element": {"Sr": {"mean_bond_A": 2.656, "shortest_bond_A": 2.466, "coordination": 10.0, "largest_shift_A": 0.2, "mean_PBEsol_born_charge_along_a_b_c_e": [2.45, 2.45, 2.77]}, "Ca": {"mean_bond_A": 2.524, "shortest_bond_A": 2.347, "coordination": 8.6, "largest_shift_A": 0.58, "mean_PBEsol_born_charge_along_a_b_c_e": [2.59, 2.59, 2.51]}, "Ti": {"mean_bond_A": 1.912, "shortest_bond_A": 1.815, "coordination": 5.3, "largest_shift_A": 0.23, "mean_PBEsol_born_charge_along_a_b_c_e": [6.67, 6.67, 5.11]}, "O": {"largest_shift_A": 0.37, "mean_PBEsol_born_charge_along_a_b_c_e": [-3.06, -3.06, -2.58]}}, "framework's_bonds": {"ideal": 48, "lost": 0, "new": 0}, "valence_edge": {"over_the_mean_potential_at_the_oxygen_cores_eV": 122.28, "elements'_shares": {"O": 0.98}}, "conduction_edge": {"over_the_mean_potential_at_the_oxygen_cores_eV": 124.82, "elements'_shares": {"Ti": 0.94}}}, "changes": {"from": "perovskite SrTiO₃ with 4 Ca for Sr in 8 formula units, with its cations in a quasi-random order, as a (001) film at 0% biaxial strain", "1000 over the static permittivity normal to the film": {"r²SCAN+rVV10": 21.4, "PBEsol": 23.4, "LDA": 18.7, "methods_agree_on_the_sign": "yes"}, "1000 over the mean static permittivity": {"r²SCAN+rVV10": 15.4, "PBEsol": 8.8, "LDA": 12.5, "methods_agree_on_the_sign": "yes"}, "the permittivity between fields of ±1 MV/cm normal to the film": {"r²SCAN+rVV10": -107.4, "PBEsol": -112.0, "LDA": -81.9, "methods_agree_on_the_sign": "yes"}, "the gap, in eV": {"r²SCAN+rVV10": 0.09, "PBEsol": 0.0, "LDA": 0.11, "HSE06": 0.11, "dielectric-dependent hybrid": 0.2, "methods_agree_on_the_sign": "too close to tell"}}, "r²SCAN+rVV10_structure": {"cell_A": [[7.58, 0.0, 0.0], [0.0, 7.58, 0.0], [0.0, 0.0, 8.02]], "fractional_positions": {"Sr": "0.0000 0.0000 0.0127; 0.0000 0.0000 0.5127; 0.0000 0.5000 0.5012; 0.5000 0.0000 0.0012", "Ca": "0.0000 0.5000 0.0605; 0.5000 0.0000 0.5605; 0.5000 0.5000 0.0034; 0.5000 0.5000 0.5034", "Ti": "0.2583 0.2458 0.2656; 0.2458 0.2583 0.7656; 0.2583 0.7542 0.2656; 0.2458 0.7417 0.7656; 0.7417 0.2458 0.2656; 0.7542 0.2583 0.7656; 0.7417 0.7542 0.2656; 0.7542 0.7417 0.7656", "O": "0.2194 0.2882 0.9887; 0.0000 0.2385 0.2668; 0.2604 0.0000 0.2091; 0.2882 0.2194 0.4887; 0.0000 0.2604 0.7091; 0.2385 0.0000 0.7668; 0.2194 0.7118 0.9887; 0.0000 0.7615 0.2668; 0.2394 0.5000 0.2748; 0.2882 0.7806 0.4887; 0.0000 0.7396 0.7091; 0.2725 0.5000 0.7019; 0.7806 0.2882 0.9887; 0.5000 0.2725 0.2019; 0.7396 0.0000 0.2091; 0.7118 0.2194 0.4887; 0.5000 0.2394 0.7748; 0.7615 0.0000 0.7668; 0.7806 0.7118 0.9887; 0.5000 0.7275 0.2019; 0.7606 0.5000 0.2748; 0.7118 0.7806 0.4887; 0.5000 0.7606 0.7748; 0.7275 0.5000 0.7019"}}, "notes_on_the_results": {"doubts": ["In r²SCAN+rVV10 and PBEsol a vibration that carries a dipole is so soft that the static permittivity normal to the film is uncertain by more than 20%.", "The dopants have one of several orientations to the film, the same at every strain. In the stress-free cell, PBEsol's permittivity is 127 normal to this plane, and 36.5 to 355 over the planes that are equivalent without dopants or distortions.", "In r²SCAN+rVV10, PBEsol and the LDA the cell is polar, so its permittivity may be a frozen ferroelectric's, and far from that at room temperature."]}, "run_times": ["a search with the learned potential PET-MAD, 2 runs (40 atoms): 148 to 217 s each on 16 vCPUs (AMD EPYC, Intel Xeon).", "PBEsol relaxation in VASP, 8 runs (40 atoms): 291 to 760 s each on 32 vCPUs (AMD EPYC, Intel Xeon).", "PBEsol forces on displaced atoms in VASP, 8 runs (40 atoms): 858 to 2,093 s each on 32 vCPUs (AMD EPYC, Intel Xeon).", "r²SCAN+rVV10 relaxation in VASP, 2 runs (40 atoms): 1,118 to 1,274 s each on 32 vCPUs (AMD EPYC).", "PBEsol permittivity and Born charges by perturbation theory in VASP, 3 runs (40 atoms): 2,710 to 3,838 s each on 32 vCPUs (AMD EPYC, Intel Xeon).", "r²SCAN+rVV10 forces on displaced atoms in VASP, 6 runs (40 atoms): 904 to 1,438 s each on 32 vCPUs (AMD EPYC).", "r²SCAN+rVV10 relaxation under constant forces in VASP, 3 runs (40 atoms): 1,108 to 1,828 s each on 32 vCPUs (AMD EPYC).", "r²SCAN+rVV10 levels on a fine mesh in VASP (40 atoms): 622 s on 32 vCPUs (Intel Xeon).", "PBEsol relaxation under constant forces in VASP, 2 runs (40 atoms): 353 to 858 s each on 32 vCPUs (AMD EPYC).", "PBEsol levels on a fine mesh in VASP, 3 runs (40 atoms): 520 to 662 s each on 32 vCPUs (AMD EPYC).", "LDA relaxation in VASP, 2 runs (40 atoms): 599 to 902 s each on 32 vCPUs (AMD EPYC).", "LDA forces on displaced atoms in VASP, 4 runs (40 atoms): 241 to 1,967 s each on 32 vCPUs (AMD EPYC, Intel Xeon).", "LDA permittivity and Born charges by perturbation theory in VASP (40 atoms): 1,771 s on 32 vCPUs (AMD EPYC).", "LDA relaxation under constant forces in VASP, 2 runs (40 atoms): 430 to 485 s each on 32 vCPUs (AMD EPYC).", "LDA levels on a fine mesh in VASP (40 atoms): 495 s on 32 vCPUs (AMD EPYC).", "HSE06 single point in VASP, 2 runs (40 atoms): 1,115 to 1,207 s each on 32 vCPUs (AMD EPYC).", "dielectric-dependent hybrid single point in VASP (40 atoms): 949 s on 32 vCPUs (AMD EPYC)."]}